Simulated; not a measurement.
{"series": "Ions by the loss of X from PMe2X, in the gas", "what_changes": "the ligand X", "about": "These values are gathered from the members' own records, and the series may have further members that aren't given here. A pair of members is compared in the methods that have both. The methods disagree on it if two put it in opposite orders, each by more than any stated margin, and it's otherwise too close to tell if one is within that margin. Signs are counted likewise. A percentage is null where the mean size is within the margin. Agreement between methods doesn't show that they're right.", "quantities": [{"quantity": "the threshold at 0 K of dissociative attachment, with the electron on what is lost, in eV", "methods_and_checks": ["A threshold is the least energy that an electron has to bring for the parts at rest, with no barrier or resonance calculated, and a negative one means that the step gives out energy. Single points in PySCF, in a triple-zeta basis with diffuse functions (quadruple zeta for CCSD(T)), on ωB97X-D3(BJ) structures, with a shared spin–orbit shift and, unless the value is vertical, zero-point energy. A member may never have been made. Each ion has the lowest form that any start reached. Other isomers weren't searched for, and may lie lower. Thresholds of attachment aren't checked against measurements."], "members": [{"member": "e⁻ + PHMe2 → PMe2 + H⁻ (X = H)", "ωB97M-V": 2.63, "PBE0-D3(BJ)": 2.65, "r²SCAN-D4": 2.54, "B2GP-PLYP-D3(BJ)": 2.77, "CCSD(T)": 2.66}, {"member": "e⁻ + PMe3 → PMe2 + CH3⁻ (X = Me)", "ωB97M-V": 3.1, "PBE0-D3(BJ)": 3.09, "r²SCAN-D4": 2.95, "B2GP-PLYP-D3(BJ)": 3.06, "CCSD(T)": 3.05}, {"member": "e⁻ + PMe2(iPr) → PMe2 + iPr⁻ (X = iPr, isopropyl)", "ωB97M-V": 3.22, "PBE0-D3(BJ)": 3.15, "r²SCAN-D4": 2.97, "B2GP-PLYP-D3(BJ)": 3.18, "CCSD(T)": 3.18}, {"member": "e⁻ + PMe2(tBu) → PMe2 + tBu⁻ (X = tBu, tert-butyl)", "ωB97M-V": 2.96, "PBE0-D3(BJ)": 2.84, "r²SCAN-D4": 2.64, "B2GP-PLYP-D3(BJ)": 2.88, "CCSD(T)": 2.89}, {"member": "e⁻ + PMe2Ph → PMe2 + Ph⁻ (X = Ph)", "ωB97M-V": 2.49, "PBE0-D3(BJ)": 2.55, "r²SCAN-D4": 2.42, "B2GP-PLYP-D3(BJ)": 2.53, "CCSD(T)": 2.5}, {"member": "e⁻ + PMe2(SiMe3) → PMe2 + SiMe3⁻ (X = SiMe3, trimethylsilyl)", "ωB97M-V": 2.21, "PBE0-D3(BJ)": 2.25, "r²SCAN-D4": 2.14, "B2GP-PLYP-D3(BJ)": 2.26, "CCSD(T)": 2.18}, {"member": "e⁻ + PMe2(NCO) → PMe2 + NCO⁻ (X = NCO, isocyanato)", "ωB97M-V": 0.43, "PBE0-D3(BJ)": 0.42, "r²SCAN-D4": 0.35, "B2GP-PLYP-D3(BJ)": 0.36, "CCSD(T)": 0.31}, {"member": "e⁻ + PMe2(NHMe) → PMe2 + NHMe⁻ (X = NHMe, methylamido)", "ωB97M-V": 2.86, "PBE0-D3(BJ)": 2.79, "r²SCAN-D4": 2.63, "B2GP-PLYP-D3(BJ)": 2.78, "CCSD(T)": 2.78}, {"member": "e⁻ + PMe2(NHtBu) → PMe2 + NHtBu⁻ (X = NHtBu, tert-butylamido)", "ωB97M-V": 2.55, "PBE0-D3(BJ)": 2.49, "r²SCAN-D4": 2.29, "B2GP-PLYP-D3(BJ)": 2.47, "CCSD(T)": 2.45}, {"member": "e⁻ + PMe2(NEtMe) → PMe2 + NEtMe⁻ (X = NEtMe, ethylmethylamido)", "ωB97M-V": 2.4, "PBE0-D3(BJ)": 2.28, "r²SCAN-D4": 2.08, "B2GP-PLYP-D3(BJ)": 2.32, "CCSD(T)": 2.36}, {"member": "e⁻ + PMe2(NEt2) → PMe2 + NEt2⁻ (X = NEt2, diethylamido)", "ωB97M-V": 2.29, "PBE0-D3(BJ)": 2.18, "r²SCAN-D4": 1.96, "B2GP-PLYP-D3(BJ)": 2.22, "CCSD(T)": 2.24}, {"member": "e⁻ + PMe2(NiPr2) → PMe2 + NiPr2⁻ (X = NiPr2, diisopropylamido)", "ωB97M-V": 2.24, "PBE0-D3(BJ)": 2.14, "r²SCAN-D4": 1.9, "B2GP-PLYP-D3(BJ)": 2.15}, {"member": "e⁻ + PMe2(OiPr) → PMe2 + OiPr⁻ (X = OiPr, isopropoxo)", "ωB97M-V": 1.98, "PBE0-D3(BJ)": 1.83, "r²SCAN-D4": 1.7, "B2GP-PLYP-D3(BJ)": 1.88, "CCSD(T)": 1.92}, {"member": "e⁻ + PMe2(OtBu) → PMe2 + OtBu⁻ (X = OtBu, tert-butoxo)", "ωB97M-V": 1.93, "PBE0-D3(BJ)": 1.8, "r²SCAN-D4": 1.66, "B2GP-PLYP-D3(BJ)": 1.84, "CCSD(T)": 1.85}, {"member": "e⁻ + PMe2(OSiMe3) → PMe2 + OSiMe3⁻ (X = OSiMe3, trimethylsiloxo)", "ωB97M-V": 1.44, "PBE0-D3(BJ)": 1.37, "r²SCAN-D4": 1.23, "B2GP-PLYP-D3(BJ)": 1.35, "CCSD(T)": 1.32}, {"member": "e⁻ + PMe2(SMe) → PMe2 + SMe⁻ (X = SMe, methanethiolato)", "ωB97M-V": 1.08, "PBE0-D3(BJ)": 1.11, "r²SCAN-D4": 1.0, "B2GP-PLYP-D3(BJ)": 1.07, "CCSD(T)": 1.05}], "agreement": {"margin": 0.05, "all methods": {"on_each_member's_sign": {"agree": 16, "disagree": 0}, "on_each_pair's_order": {"agree": 111, "disagree": 3, "too_close_to_tell": 6}}, "PBE0-D3(BJ) against ωB97M-V": {"on_each_member's_sign": {"agree": 16, "disagree": 0}, "on_each_pair's_order": {"agree": 113, "disagree": 2, "too_close_to_tell": 5}, "mean_difference": -0.0544, "mean_absolute_difference_as_percent_of_the_mean_size": 3.3, "mean_absolute_difference_in_changes_between_members_as_percent_of_their_mean_size": 9.4}, "r²SCAN-D4 against ωB97M-V": {"on_each_member's_sign": {"agree": 16, "disagree": 0}, "on_each_pair's_order": {"agree": 112, "disagree": 3, "too_close_to_tell": 5}, "mean_difference": -0.209, "mean_absolute_difference_as_percent_of_the_mean_size": 9.4, "mean_absolute_difference_in_changes_between_members_as_percent_of_their_mean_size": 14.3}, "B2GP-PLYP-D3(BJ) against ωB97M-V": {"on_each_member's_sign": {"agree": 16, "disagree": 0}, "on_each_pair's_order": {"agree": 114, "disagree": 1, "too_close_to_tell": 5}, "mean_difference": -0.0431, "mean_absolute_difference_as_percent_of_the_mean_size": 3.2, "mean_absolute_difference_in_changes_between_members_as_percent_of_their_mean_size": 8.1}, "CCSD(T) against ωB97M-V": {"on_each_member's_sign": {"agree": 15, "disagree": 0}, "on_each_pair's_order": {"agree": 103, "disagree": 0, "too_close_to_tell": 2}, "mean_difference": -0.0553, "mean_absolute_difference_as_percent_of_the_mean_size": 2.7, "mean_absolute_difference_in_changes_between_members_as_percent_of_their_mean_size": 5.6}}}, {"quantity": "the threshold at 0 K of dissociative ionisation, in eV", "methods_and_checks": ["A threshold is the least energy that an electron has to bring for the parts at rest, with no barrier or resonance calculated, and a negative one means that the step gives out energy. Single points in PySCF, in a triple-zeta basis with diffuse functions (quadruple zeta for CCSD(T)), on ωB97X-D3(BJ) structures, with a shared spin–orbit shift and, unless the value is vertical, zero-point energy. A member may never have been made. Each ion has the lowest form that any start reached. Other isomers weren't searched for, and may lie lower. The check that follows covers only the members that are marked as within it. On 16 measured thresholds of dissociative ionisation (of halomethanes, three hydrides and three carbonyls), ωB97M-V is off by a mean of 0.25 eV (2.1%), which passes the limit of 3% that was set beforehand, as do its trends."], "members": [{"member": "e⁻ + PHMe2 → PMe2⁺ + H + 2 e⁻ (X = H)", "ωB97M-V": 11.16, "PBE0-D3(BJ)": 11.21, "r²SCAN-D4": 11.26, "B2GP-PLYP-D3(BJ)": 11.2, "CCSD(T)": 11.33}, {"member": "e⁻ + PMe3 → PMe2⁺ + CH3 + 2 e⁻ (X = Me)", "ωB97M-V": 10.92, "PBE0-D3(BJ)": 11.0, "r²SCAN-D4": 10.86, "B2GP-PLYP-D3(BJ)": 10.93, "CCSD(T)": 11.05}, {"member": "e⁻ + PMe2(iPr) → PMe2⁺ + iPr + 2 e⁻ (X = iPr, isopropyl)", "ωB97M-V": 10.69, "PBE0-D3(BJ)": 10.72, "r²SCAN-D4": 10.6, "B2GP-PLYP-D3(BJ)": 10.75, "CCSD(T)": 10.9}, {"member": "e⁻ + PMe2(tBu) → PMe2⁺ + tBu + 2 e⁻ (X = tBu, tert-butyl)", "ωB97M-V": 10.58, "PBE0-D3(BJ)": 10.58, "r²SCAN-D4": 10.45, "B2GP-PLYP-D3(BJ)": 10.65, "CCSD(T)": 10.82}, {"member": "e⁻ + PMe2Ph → PMe2⁺ + Ph + 2 e⁻ (X = Ph)", "ωB97M-V": 11.38, "PBE0-D3(BJ)": 11.44, "r²SCAN-D4": 11.31, "B2GP-PLYP-D3(BJ)": 11.51, "CCSD(T)": 11.57}, {"member": "e⁻ + PMe2(SiMe3) → PMe2⁺ + SiMe3 + 2 e⁻ (X = SiMe3, trimethylsilyl)", "ωB97M-V": 10.9, "PBE0-D3(BJ)": 10.94, "r²SCAN-D4": 10.86, "B2GP-PLYP-D3(BJ)": 10.95, "CCSD(T)": 11.04}, {"member": "e⁻ + PMe2(NCO) → PMe2⁺ + NCO + 2 e⁻ (X = NCO, isocyanato)", "ωB97M-V": 11.67, "PBE0-D3(BJ)": 11.81, "r²SCAN-D4": 11.74, "B2GP-PLYP-D3(BJ)": 11.87, "CCSD(T)": 11.83}, {"member": "e⁻ + PMe2(NHMe) → PMe2⁺ + NHMe + 2 e⁻ (X = NHMe, methylamido)", "ωB97M-V": 11.01, "PBE0-D3(BJ)": 11.03, "r²SCAN-D4": 10.93, "B2GP-PLYP-D3(BJ)": 11.06, "CCSD(T)": 11.16}, {"member": "e⁻ + PMe2(NHtBu) → PMe2⁺ + NHtBu + 2 e⁻ (X = NHtBu, tert-butylamido)", "ωB97M-V": 11.05, "PBE0-D3(BJ)": 11.07, "r²SCAN-D4": 10.96, "B2GP-PLYP-D3(BJ)": 11.11, "CCSD(T)": 11.21}, {"member": "e⁻ + PMe2(NEtMe) → PMe2⁺ + NEtMe + 2 e⁻ (X = NEtMe, ethylmethylamido)", "ωB97M-V": 10.73, "PBE0-D3(BJ)": 10.75, "r²SCAN-D4": 10.63, "B2GP-PLYP-D3(BJ)": 10.81, "CCSD(T)": 10.93}, {"member": "e⁻ + PMe2(NEt2) → PMe2⁺ + NEt2 + 2 e⁻ (X = NEt2, diethylamido)", "ωB97M-V": 10.72, "PBE0-D3(BJ)": 10.73, "r²SCAN-D4": 10.6, "B2GP-PLYP-D3(BJ)": 10.81, "CCSD(T)": 10.92}, {"member": "e⁻ + PMe2(NiPr2) → PMe2⁺ + NiPr2 + 2 e⁻ (X = NiPr2, diisopropylamido)", "ωB97M-V": 10.74, "PBE0-D3(BJ)": 10.75, "r²SCAN-D4": 10.6, "B2GP-PLYP-D3(BJ)": 10.81}, {"member": "e⁻ + PMe2(OiPr) → PMe2⁺ + OiPr + 2 e⁻ (X = OiPr, isopropoxo)", "ωB97M-V": 11.47, "PBE0-D3(BJ)": 11.44, "r²SCAN-D4": 11.42, "B2GP-PLYP-D3(BJ)": 11.58, "CCSD(T)": 11.69}, {"member": "e⁻ + PMe2(OtBu) → PMe2⁺ + OtBu + 2 e⁻ (X = OtBu, tert-butoxo)", "ωB97M-V": 11.47, "PBE0-D3(BJ)": 11.44, "r²SCAN-D4": 11.41, "B2GP-PLYP-D3(BJ)": 11.58, "CCSD(T)": 11.68}, {"member": "e⁻ + PMe2(OSiMe3) → PMe2⁺ + OSiMe3 + 2 e⁻ (X = OSiMe3, trimethylsiloxo)", "ωB97M-V": 12.09, "PBE0-D3(BJ)": 12.08, "r²SCAN-D4": 12.04, "B2GP-PLYP-D3(BJ)": 12.23, "CCSD(T)": 12.31}, {"member": "e⁻ + PMe2(SMe) → PMe2⁺ + SMe + 2 e⁻ (X = SMe, methanethiolato)", "ωB97M-V": 10.64, "PBE0-D3(BJ)": 10.78, "r²SCAN-D4": 10.75, "B2GP-PLYP-D3(BJ)": 10.71, "CCSD(T)": 10.8}], "agreement": {"margin": 0.05, "all methods": {"on_each_member's_sign": {"agree": 16, "disagree": 0}, "on_each_pair's_order": {"agree": 102, "disagree": 4, "too_close_to_tell": 14}}, "PBE0-D3(BJ) against ωB97M-V": {"on_each_member's_sign": {"agree": 16, "disagree": 0}, "on_each_pair's_order": {"agree": 104, "disagree": 0, "too_close_to_tell": 16}, "mean_difference": 0.0344, "mean_absolute_difference_as_percent_of_the_mean_size": 0.4, "mean_absolute_difference_in_changes_between_members_as_percent_of_their_mean_size": 11.5}, "r²SCAN-D4 against ωB97M-V": {"on_each_member's_sign": {"agree": 16, "disagree": 0}, "on_each_pair's_order": {"agree": 106, "disagree": 3, "too_close_to_tell": 11}, "mean_difference": -0.05, "mean_absolute_difference_as_percent_of_the_mean_size": 0.8, "mean_absolute_difference_in_changes_between_members_as_percent_of_their_mean_size": 16.9}, "B2GP-PLYP-D3(BJ) against ωB97M-V": {"on_each_member's_sign": {"agree": 16, "disagree": 0}, "on_each_pair's_order": {"agree": 110, "disagree": 0, "too_close_to_tell": 10}, "mean_difference": 0.0837, "mean_absolute_difference_as_percent_of_the_mean_size": 0.8, "mean_absolute_difference_in_changes_between_members_as_percent_of_their_mean_size": 10.4}, "CCSD(T) against ωB97M-V": {"on_each_member's_sign": {"agree": 15, "disagree": 0}, "on_each_pair's_order": {"agree": 97, "disagree": 0, "too_close_to_tell": 8}, "mean_difference": 0.184, "mean_absolute_difference_as_percent_of_the_mean_size": 1.7, "mean_absolute_difference_in_changes_between_members_as_percent_of_their_mean_size": 7.8}}}, {"quantity": "the threshold at 0 K of dissociative attachment, with the electron on what remains, in eV", "methods_and_checks": ["A threshold is the least energy that an electron has to bring for the parts at rest, with no barrier or resonance calculated, and a negative one means that the step gives out energy. Single points in PySCF, in a triple-zeta basis with diffuse functions (quadruple zeta for CCSD(T)), on ωB97X-D3(BJ) structures, with a shared spin–orbit shift and, unless the value is vertical, zero-point energy. A member may never have been made. Each ion has the lowest form that any start reached. Other isomers weren't searched for, and may lie lower. Thresholds of attachment aren't checked against measurements."], "members": [{"member": "e⁻ + PHMe2 → PMe2⁻ + H (X = H)", "ωB97M-V": 2.79, "PBE0-D3(BJ)": 2.76, "r²SCAN-D4": 2.76, "B2GP-PLYP-D3(BJ)": 2.77, "CCSD(T)": 2.75}, {"member": "e⁻ + PMe3 → PMe2⁻ + CH3 (X = Me)", "ωB97M-V": 2.55, "PBE0-D3(BJ)": 2.55, "r²SCAN-D4": 2.36, "B2GP-PLYP-D3(BJ)": 2.5, "CCSD(T)": 2.48}, {"member": "e⁻ + PMe2(iPr) → PMe2⁻ + iPr (X = iPr, isopropyl)", "ωB97M-V": 2.32, "PBE0-D3(BJ)": 2.27, "r²SCAN-D4": 2.1, "B2GP-PLYP-D3(BJ)": 2.32, "CCSD(T)": 2.33}, {"member": "e⁻ + PMe2(tBu) → PMe2⁻ + tBu (X = tBu, tert-butyl)", "ωB97M-V": 2.22, "PBE0-D3(BJ)": 2.13, "r²SCAN-D4": 1.95, "B2GP-PLYP-D3(BJ)": 2.23, "CCSD(T)": 2.25}, {"member": "e⁻ + PMe2Ph → PMe2⁻ + Ph (X = Ph)", "ωB97M-V": 3.01, "PBE0-D3(BJ)": 2.99, "r²SCAN-D4": 2.82, "B2GP-PLYP-D3(BJ)": 3.08, "CCSD(T)": 2.99}, {"member": "e⁻ + PMe2(SiMe3) → PMe2⁻ + SiMe3 (X = SiMe3, trimethylsilyl)", "ωB97M-V": 2.53, "PBE0-D3(BJ)": 2.49, "r²SCAN-D4": 2.36, "B2GP-PLYP-D3(BJ)": 2.52, "CCSD(T)": 2.46}, {"member": "e⁻ + PMe2(NCO) → PMe2⁻ + NCO (X = NCO, isocyanato)", "ωB97M-V": 3.31, "PBE0-D3(BJ)": 3.36, "r²SCAN-D4": 3.24, "B2GP-PLYP-D3(BJ)": 3.44, "CCSD(T)": 3.26}, {"member": "e⁻ + PMe2(NHMe) → PMe2⁻ + NHMe (X = NHMe, methylamido)", "ωB97M-V": 2.64, "PBE0-D3(BJ)": 2.58, "r²SCAN-D4": 2.43, "B2GP-PLYP-D3(BJ)": 2.63, "CCSD(T)": 2.59}, {"member": "e⁻ + PMe2(NHtBu) → PMe2⁻ + NHtBu (X = NHtBu, tert-butylamido)", "ωB97M-V": 2.68, "PBE0-D3(BJ)": 2.62, "r²SCAN-D4": 2.47, "B2GP-PLYP-D3(BJ)": 2.68, "CCSD(T)": 2.63}, {"member": "e⁻ + PMe2(NEtMe) → PMe2⁻ + NEtMe (X = NEtMe, ethylmethylamido)", "ωB97M-V": 2.36, "PBE0-D3(BJ)": 2.3, "r²SCAN-D4": 2.13, "B2GP-PLYP-D3(BJ)": 2.38, "CCSD(T)": 2.36}, {"member": "e⁻ + PMe2(NEt2) → PMe2⁻ + NEt2 (X = NEt2, diethylamido)", "ωB97M-V": 2.35, "PBE0-D3(BJ)": 2.29, "r²SCAN-D4": 2.11, "B2GP-PLYP-D3(BJ)": 2.38, "CCSD(T)": 2.34}, {"member": "e⁻ + PMe2(NiPr2) → PMe2⁻ + NiPr2 (X = NiPr2, diisopropylamido)", "ωB97M-V": 2.37, "PBE0-D3(BJ)": 2.3, "r²SCAN-D4": 2.1, "B2GP-PLYP-D3(BJ)": 2.38}, {"member": "e⁻ + PMe2(OiPr) → PMe2⁻ + OiPr (X = OiPr, isopropoxo)", "ωB97M-V": 3.1, "PBE0-D3(BJ)": 2.99, "r²SCAN-D4": 2.92, "B2GP-PLYP-D3(BJ)": 3.15, "CCSD(T)": 3.12}, {"member": "e⁻ + PMe2(OtBu) → PMe2⁻ + OtBu (X = OtBu, tert-butoxo)", "ωB97M-V": 3.1, "PBE0-D3(BJ)": 2.99, "r²SCAN-D4": 2.92, "B2GP-PLYP-D3(BJ)": 3.15, "CCSD(T)": 3.11}, {"member": "e⁻ + PMe2(OSiMe3) → PMe2⁻ + OSiMe3 (X = OSiMe3, trimethylsiloxo)", "ωB97M-V": 3.73, "PBE0-D3(BJ)": 3.63, "r²SCAN-D4": 3.55, "B2GP-PLYP-D3(BJ)": 3.81, "CCSD(T)": 3.74}, {"member": "e⁻ + PMe2(SMe) → PMe2⁻ + SMe (X = SMe, methanethiolato)", "ωB97M-V": 2.27, "PBE0-D3(BJ)": 2.33, "r²SCAN-D4": 2.25, "B2GP-PLYP-D3(BJ)": 2.28, "CCSD(T)": 2.22}], "agreement": {"margin": 0.05, "all methods": {"on_each_member's_sign": {"agree": 16, "disagree": 0}, "on_each_pair's_order": {"agree": 103, "disagree": 4, "too_close_to_tell": 13}}, "PBE0-D3(BJ) against ωB97M-V": {"on_each_member's_sign": {"agree": 16, "disagree": 0}, "on_each_pair's_order": {"agree": 103, "disagree": 0, "too_close_to_tell": 17}, "mean_difference": -0.0469, "mean_absolute_difference_as_percent_of_the_mean_size": 2.2, "mean_absolute_difference_in_changes_between_members_as_percent_of_their_mean_size": 11.5}, "r²SCAN-D4 against ωB97M-V": {"on_each_member's_sign": {"agree": 16, "disagree": 0}, "on_each_pair's_order": {"agree": 106, "disagree": 3, "too_close_to_tell": 11}, "mean_difference": -0.179, "mean_absolute_difference_as_percent_of_the_mean_size": 6.6, "mean_absolute_difference_in_changes_between_members_as_percent_of_their_mean_size": 16.7}, "B2GP-PLYP-D3(BJ) against ωB97M-V": {"on_each_member's_sign": {"agree": 16, "disagree": 0}, "on_each_pair's_order": {"agree": 109, "disagree": 0, "too_close_to_tell": 11}, "mean_difference": 0.0231, "mean_absolute_difference_as_percent_of_the_mean_size": 1.3, "mean_absolute_difference_in_changes_between_members_as_percent_of_their_mean_size": 10.1}, "CCSD(T) against ωB97M-V": {"on_each_member's_sign": {"agree": 15, "disagree": 0}, "on_each_pair's_order": {"agree": 97, "disagree": 0, "too_close_to_tell": 8}, "mean_difference": -0.022, "mean_absolute_difference_as_percent_of_the_mean_size": 1.2, "mean_absolute_difference_in_changes_between_members_as_percent_of_their_mean_size": 7.9}}}]}